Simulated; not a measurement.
{"material": "TiN(001) on Mo-ended Mo₃Si(110) (A15 structure)", "family": "metal films on silicides and a germanide", "design": {"metal": "TiN(001)", "substrate": "Mo3Si(110):Mo"}, "interface": "TiN(001) on Mo-ended Mo₃Si(110) (A15 structure)", "metal_structure": "rock salt", "model": "A clean film on a clean face, at 0 K. It is strained to a common cell with at least six of its atoms to a layer, and never to a smaller one or a multiple of that, even where the two lattices match, so it usually meets the face at many different sites. The work of adhesion is the work to part them, or twice the metal's surface energy if that is less. The contact angle follows from it by the Young–Dupré equation.", "method": "r²SCAN+rVV10 with PAW at 450 eV, in the DFT code. The learned potential PET-MAD searched for the face's reconstruction and the film's placing, and DFT relaxed the lowest that it found, with the ceramic's lower half held and the film's outer layers rigid. There is no dipole correction. The metal's surface energy is for the film's own strain, by r²SCAN+rVV10, with its own PAW datasets and a smooth cutoff centred on 510 eV. The crystal was strained in the plane as the film is, and its planes' spacing was relaxed. A slab of eight such planes, with one cell in the plane and so no room to reconstruct, was relaxed, and counted from that crystal. With no strain that method gives 1.77 J/m², against 1.78 at 450 eV in the DFT code. Each material's crystal, the ceramic's surface energy and an insulator's band edges were calculated once beforehand, and aren't among this design's timed runs. The crystals and edges are from the DFT code, and a surface energy whose method isn't given above is from the DFT code.", "check_against_measurements": {"summary": "No measurement of wetting was found for these crystals, so the values are unchecked. On insulating oxides and halides, the same method's changes were 0.73 J/m² off, against 0.84 for predicting none.", "properties": {}}, "warnings": ["This face's ending names its highest atoms, or an ionic crystal's highest cation, which needn't make up its whole outer plane.", "The film is perfectly ordered, and none of its elements is let gather at a face. Its contact angle is only formal."], "caution": "Some of these results are doubtful; see the notes after them.", "work_of_adhesion_J_per_m2": 2.67, "work_to_part_J_per_m2": 2.67, "work_to_part_before_sides_relax_J_per_m2": 4.07, "work_to_part_by_PET_MAD_J_per_m2": 1.84, "given_back_as_sides_relax_J_per_m2": {"film": 1.19, "ceramic": 0.22}, "contact_angle_degrees": 47, "metal_surface_energy_J_per_m2": 1.58, "ceramic_surface_energy_mean_of_both_faces_J_per_m2": 3.19, "first_layer_above_highest_ceramic_atom_angstrom": 2.03, "first_layer_to_nearest_ceramic_atom": {"N–Mo": {"least_angstrom": 2.12, "mean_angstrom": 2.77, "film_atoms": 12, "film_atoms_near_the_least": 5, "near_means_within_angstrom": 0.35}, "N–Si": {"least_angstrom": 4.68, "mean_angstrom": 5.02, "film_atoms": 12, "film_atoms_near_the_least": 5, "near_means_within_angstrom": 0.35}, "Ti–Mo": {"least_angstrom": 2.53, "mean_angstrom": 2.77, "film_atoms": 12, "film_atoms_near_the_least": 10, "near_means_within_angstrom": 0.35}, "Ti–Si": {"least_angstrom": 4.65, "mean_angstrom": 4.93, "film_atoms": 12, "film_atoms_near_the_least": 8, "near_means_within_angstrom": 0.35}}, "in_the_top_angstrom_of_a_cell_of_the_bare_face": "4 Mo", "area_angstrom2": 100.8, "film_principal_strains": [-0.001, -0.0581], "angle_as_laid_between_film_shortest_in_plane_bond_and_face_shortest_repeat_degrees": 35.3, "k_mesh": [3, 2, 1], "crystals": ["Mo₃Si is indexed in Pm-3n, with a = 4.874 Å, as DFT relaxed it. It started from the Crystallography Open Database's entry 1539541, which PET-MAD relaxed first."], "structure_relaxed_by_PET_MAD": {"cell_angstrom": [[6.893, -4.874, 0.0], [6.893, 9.748, 0.0], [0.0, 0.0, 28.922]], "elements": ["Mo", "Mo", "Mo", "Mo", "Mo", "Mo", "Mo", "Mo", "Mo", "Mo", "Mo", "Mo", "Mo", "Mo", "Mo", "Mo", "Mo", "Mo", "Si", "Si", "Si", "Si", "Si", "Si", "Mo", "Mo", "Mo", "Mo", "Mo", "Mo", "Mo", "Mo", "Mo", "Mo", "Mo", "Mo", "Mo", "Mo", "Mo", "Mo", "Mo", "Mo", "Si", "Si", "Si", "Si", "Si", "Si", "Mo", "Mo", "Mo", "Mo", "Mo", "Mo", "Mo", "Mo", "Mo", "Mo", "Mo", "Mo", "Mo", "Mo", "Mo", "Mo", "Mo", "Mo", "Si", "Si", "Si", "Si", "Si", "Si", "Ti", "Ti", "Ti", "Ti", "Ti", "Ti", "Ti", "Ti", "Ti", "Ti", "Ti", "Ti", "N", "N", "N", "N", "N", "N", "N", "N", "N", "N", "N", "N", "Ti", "Ti", "Ti", "Ti", "Ti", "Ti", "Ti", "Ti", "Ti", "Ti", "Ti", "Ti", "N", "N", "N", "N", "N", "N", "N", "N", "N", "N", "N", "N", "Ti", "Ti", "Ti", "Ti", "Ti", "Ti", "Ti", "Ti", "Ti", "Ti", "Ti", "Ti", "N", "N", "N", "N", "N", "N", "N", "N", "N", "N", "N", "N", "Ti", "Ti", "Ti", "Ti", "Ti", "Ti", "Ti", "Ti", "Ti", "Ti", "Ti", "Ti", "N", "N", "N", "N", "N", "N", "N", "N", "N", "N", "N", "N"], "positions_angstrom": [[3.882, 2.555, 14.769], [11.038, 2.639, 14.607], [4.272, -2.406, 14.8], [6.073, 4.846, 14.783], [13.085, 4.662, 14.603], [6.481, -0.136, 14.776], [8.62, -1.223, 13.719], [8.59, 3.666, 13.85], [8.639, 8.51, 13.849], [1.709, 1.178, 13.755], [8.629, 1.253, 13.752], [8.62, 6.088, 13.951], [5.963, 2.442, 13.188], [6.03, 7.261, 13.1], [6.016, -2.47, 13.1], [4.323, 4.902, 13.092], [11.203, 4.915, 13.101], [4.378, -0.005, 13.198], [6.881, 4.849, 12.211], [13.789, 4.858, 12.114], [6.85, 0.016, 12.155], [3.488, 2.42, 12.152], [10.338, 2.453, 12.114], [3.463, -2.412, 12.217], [7.744, -2.436, 11.296], [7.72, 2.447, 11.339], [7.775, 7.287, 11.345], [9.488, -0.003, 11.294], [9.458, 4.898, 11.345], [2.619, -0.013, 11.342], [5.173, 3.657, 10.488], [12.064, 3.655, 10.472], [5.168, -1.222, 10.49], [5.17, 1.217, 10.486], [5.181, 6.089, 10.468], [5.161, -3.655, 10.469], [2.585, 2.437, 9.588], [9.478, 2.437, 9.588], [9.478, 7.311, 9.588], [7.755, 0.0, 9.588], [7.755, 4.874, 9.588], [0.862, 0.0, 9.588], [10.339, 0.0, 8.712], [10.339, 4.874, 8.712], [3.446, 0.0, 8.712], [6.894, -2.437, 8.712], [6.894, 2.437, 8.712], [6.894, 7.311, 8.712], [4.4, 2.437, 7.866], [11.294, 2.437, 7.866], [4.4, -2.437, 7.866], [5.939, 4.874, 7.866], [12.832, 4.874, 7.866], [5.939, 0.0, 7.866], [8.616, -1.219, 7.016], [8.616, 3.656, 7.016], [1.723, -1.219, 7.016], [1.724, 1.218, 7.016], [8.616, 1.218, 7.016], [8.616, 6.092, 7.016], [6.116, 2.436, 6.063], [6.116, 7.31, 6.063], [6.116, -2.438, 6.063], [4.223, 4.874, 6.063], [11.116, 4.874, 6.063], [4.223, -0.0, 6.063], [6.809, 4.874, 5.5], [13.702, 4.874, 5.5], [6.809, -0.001, 5.5], [3.53, 2.437, 5.5], [10.423, 2.437, 5.5], [3.53, -2.437, 5.5], [10.323, 4.908, 16.229], [13.826, 2.371, 16.222], [13.249, 5.276, 17.105], [12.668, 8.076, 17.039], [16.554, 2.823, 17.034], [16.08, 5.578, 16.474], [15.529, 8.503, 16.607], [14.983, 11.425, 16.501], [18.975, 6.068, 17.008], [18.396, 8.926, 17.038], [10.918, 1.98, 17.101], [14.491, -0.434, 17.019], [15.523, 1.195, 16.996], [12.078, 3.636, 16.258], [11.454, 6.473, 16.888], [17.777, 4.444, 17.01], [14.889, 3.993, 17.023], [14.393, 6.86, 17.052], [13.824, 9.753, 16.872], [20.175, 7.682, 17.031], [17.236, 7.251, 16.866], [16.665, 10.145, 17.054], [9.274, 3.269, 17.019], [12.706, 0.792, 16.887], [9.23, 3.235, 19.115], [12.678, 0.808, 19.106], [12.082, 3.628, 19.33], [11.485, 6.45, 19.105], [15.526, 1.191, 19.175], [14.933, 4.025, 19.12], [14.398, 6.884, 19.15], [13.82, 9.735, 19.115], [17.806, 4.448, 19.132], [17.236, 7.27, 19.113], [16.66, 10.121, 19.149], [20.142, 7.682, 19.136], [10.363, 4.845, 19.192], [13.801, 2.412, 19.193], [13.214, 5.242, 19.124], [12.651, 8.1, 19.123], [16.669, 2.813, 19.134], [16.094, 5.654, 19.165], [15.53, 8.502, 19.118], [14.966, 11.35, 19.16], [18.975, 6.064, 19.111], [18.406, 8.904, 19.124], [10.95, 2.016, 19.123], [14.388, -0.432, 19.131], [10.359, 4.846, 21.31], [13.805, 2.409, 21.31], [13.231, 5.252, 21.31], [12.656, 8.096, 21.31], [16.677, 2.815, 21.31], [16.103, 5.659, 21.31], [15.529, 8.502, 21.31], [14.954, 11.345, 21.31], [18.975, 6.065, 21.31], [18.401, 8.908, 21.31], [10.933, 2.003, 21.31], [14.38, -0.434, 21.31], [15.529, 1.191, 21.31], [12.082, 3.628, 21.31], [11.508, 6.471, 21.31], [17.826, 4.44, 21.31], [14.954, 4.034, 21.31], [14.38, 6.877, 21.31], [13.805, 9.72, 21.31], [20.124, 7.69, 21.31], [17.252, 7.283, 21.31], [16.677, 10.127, 21.31], [9.21, 3.222, 21.31], [12.656, 0.784, 21.31], [9.21, 3.222, 23.422], [12.656, 0.785, 23.422], [12.082, 3.628, 23.422], [11.508, 6.471, 23.422], [15.529, 1.191, 23.422], [14.954, 4.034, 23.422], [14.38, 6.877, 23.422], [13.805, 9.72, 23.422], [17.826, 4.44, 23.422], [17.252, 7.283, 23.422], [16.677, 10.127, 23.422], [20.124, 7.69, 23.422], [10.359, 4.846, 23.422], [13.805, 2.409, 23.422], [13.231, 5.252, 23.422], [12.656, 8.096, 23.422], [16.677, 2.815, 23.422], [16.103, 5.659, 23.422], [15.529, 8.502, 23.422], [14.954, 11.345, 23.422], [18.975, 6.065, 23.422], [18.401, 8.908, 23.422], [10.933, 2.003, 23.422], [14.38, -0.434, 23.422]]}, "structure_relaxed_by_DFT": {"cell_angstrom": [[6.893, -4.874, 0.0], [6.893, 9.748, 0.0], [0.0, 0.0, 28.922]], "elements": ["Mo", "Mo", "Mo", "Mo", "Mo", "Mo", "Mo", "Mo", "Mo", "Mo", "Mo", "Mo", "Mo", "Mo", "Mo", "Mo", "Mo", "Mo", "Si", "Si", "Si", "Si", "Si", "Si", "Mo", "Mo", "Mo", "Mo", "Mo", "Mo", "Mo", "Mo", "Mo", "Mo", "Mo", "Mo", "Mo", "Mo", "Mo", "Mo", "Mo", "Mo", "Si", "Si", "Si", "Si", "Si", "Si", "Mo", "Mo", "Mo", "Mo", "Mo", "Mo", "Mo", "Mo", "Mo", "Mo", "Mo", "Mo", "Mo", "Mo", "Mo", "Mo", "Mo", "Mo", "Si", "Si", "Si", "Si", "Si", "Si", "Ti", "Ti", "Ti", "Ti", "Ti", "Ti", "Ti", "Ti", "Ti", "Ti", "Ti", "Ti", "N", "N", "N", "N", "N", "N", "N", "N", "N", "N", "N", "N", "Ti", "Ti", "Ti", "Ti", "Ti", "Ti", "Ti", "Ti", "Ti", "Ti", "Ti", "Ti", "N", "N", "N", "N", "N", "N", "N", "N", "N", "N", "N", "N", "Ti", "Ti", "Ti", "Ti", "Ti", "Ti", "Ti", "Ti", "Ti", "Ti", "Ti", "Ti", "N", "N", "N", "N", "N", "N", "N", "N", "N", "N", "N", "N", "Ti", "Ti", "Ti", "Ti", "Ti", "Ti", "Ti", "Ti", "Ti", "Ti", "Ti", "Ti", "N", "N", "N", "N", "N", "N", "N", "N", "N", "N", "N", "N"], "positions_angstrom": [[3.868, 2.556, 14.767], [11.088, 2.626, 14.578], [4.329, -2.461, 14.771], [6.019, 4.897, 14.766], [13.056, 4.704, 14.575], [6.482, -0.136, 14.77], [8.619, -1.222, 13.689], [8.579, 3.678, 13.843], [8.657, 8.499, 13.841], [1.721, 1.167, 13.706], [8.625, 1.263, 13.708], [8.62, 6.089, 14.014], [5.955, 2.45, 13.188], [6.021, 7.271, 13.052], [6.046, -2.476, 13.077], [4.295, 4.906, 13.076], [11.215, 4.908, 13.053], [4.39, -0.018, 13.188], [6.877, 4.847, 12.205], [13.808, 4.855, 12.086], [6.851, 0.002, 12.137], [3.492, 2.431, 12.136], [10.32, 2.451, 12.088], [3.467, -2.414, 12.207], [7.734, -2.445, 11.258], [7.699, 2.438, 11.326], [7.773, 7.293, 11.324], [9.501, 0.005, 11.258], [9.462, 4.89, 11.325], [2.643, -0.004, 11.326], [5.171, 3.664, 10.46], [12.063, 3.655, 10.455], [5.17, -1.23, 10.46], [5.171, 1.217, 10.473], [5.189, 6.091, 10.452], [5.152, -3.655, 10.452], [2.585, 2.437, 9.588], [9.478, 2.437, 9.588], [9.478, 7.311, 9.588], [7.755, 0.0, 9.588], [7.755, 4.874, 9.588], [0.862, 0.0, 9.588], [10.339, 0.0, 8.712], [10.339, 4.874, 8.712], [3.446, 0.0, 8.712], [6.894, -2.437, 8.712], [6.894, 2.437, 8.712], [6.894, 7.311, 8.712], [4.4, 2.437, 7.866], [11.294, 2.437, 7.866], [4.4, -2.437, 7.866], [5.939, 4.874, 7.866], [12.832, 4.874, 7.866], [5.939, 0.0, 7.866], [8.616, -1.219, 7.016], [8.616, 3.656, 7.016], [1.723, -1.219, 7.016], [1.724, 1.218, 7.016], [8.616, 1.218, 7.016], [8.616, 6.092, 7.016], [6.116, 2.436, 6.063], [6.116, 7.31, 6.063], [6.116, -2.438, 6.063], [4.223, 4.874, 6.063], [11.116, 4.874, 6.063], [4.223, 0.0, 6.063], [6.809, 4.874, 5.5], [13.702, 4.874, 5.5], [6.809, -0.001, 5.5], [3.53, 2.437, 5.5], [10.423, 2.437, 5.5], [3.53, -2.437, 5.5], [10.342, 4.88, 16.176], [13.796, 2.412, 16.17], [13.207, 5.284, 17.033], [12.666, 8.08, 16.935], [16.55, 2.835, 16.914], [16.045, 5.624, 16.481], [15.521, 8.513, 16.717], [14.995, 11.404, 16.482], [18.965, 6.077, 16.911], [18.38, 8.943, 16.936], [10.94, 1.986, 17.025], [14.483, -0.429, 16.907], [15.517, 1.203, 16.912], [12.074, 3.648, 16.266], [11.431, 6.48, 16.861], [17.744, 4.474, 17.018], [14.87, 4.004, 16.973], [14.376, 6.854, 17.005], [13.801, 9.761, 16.844], [20.189, 7.676, 17.024], [17.239, 7.265, 16.843], [16.665, 10.171, 17.006], [9.276, 3.276, 16.968], [12.714, 0.804, 16.86], [9.214, 3.251, 19.015], [12.691, 0.801, 19.005], [12.074, 3.638, 19.245], [11.458, 6.476, 19.004], [15.52, 1.201, 19.049], [14.934, 4.027, 19.022], [14.393, 6.884, 19.093], [13.807, 9.746, 18.957], [17.794, 4.451, 19.031], [17.236, 7.279, 18.958], [16.649, 10.141, 19.092], [20.142, 7.699, 19.032], [10.355, 4.855, 19.131], [13.793, 2.422, 19.132], [13.2, 5.254, 19.066], [12.646, 8.108, 19.056], [16.66, 2.825, 19.061], [16.083, 5.665, 19.098], [15.521, 8.513, 19.024], [14.96, 11.36, 19.098], [18.968, 6.075, 19.041], [18.396, 8.916, 19.057], [10.949, 2.024, 19.06], [14.382, -0.422, 19.06], [10.352, 4.856, 21.231], [13.798, 2.419, 21.231], [13.224, 5.262, 21.231], [12.649, 8.106, 21.231], [16.67, 2.825, 21.231], [16.096, 5.669, 21.231], [15.522, 8.512, 21.231], [14.947, 11.355, 21.231], [18.968, 6.075, 21.231], [18.394, 8.918, 21.231], [10.926, 2.013, 21.231], [14.373, -0.424, 21.231], [15.522, 1.201, 21.231], [12.075, 3.638, 21.231], [11.501, 6.481, 21.231], [17.819, 4.45, 21.231], [14.947, 4.044, 21.231], [14.373, 6.887, 21.231], [13.798, 9.73, 21.231], [20.117, 7.7, 21.231], [17.245, 7.293, 21.231], [16.67, 10.137, 21.231], [9.203, 3.232, 21.231], [12.649, 0.794, 21.231], [9.203, 3.232, 23.343], [12.649, 0.795, 23.343], [12.075, 3.638, 23.343], [11.501, 6.481, 23.343], [15.522, 1.201, 23.343], [14.947, 4.044, 23.343], [14.373, 6.887, 23.343], [13.798, 9.73, 23.343], [17.819, 4.45, 23.343], [17.245, 7.293, 23.343], [16.67, 10.137, 23.343], [20.117, 7.7, 23.343], [10.352, 4.856, 23.343], [13.798, 2.419, 23.343], [13.224, 5.262, 23.343], [12.649, 8.106, 23.343], [16.67, 2.825, 23.343], [16.096, 5.669, 23.343], [15.522, 8.512, 23.343], [14.947, 11.355, 23.343], [18.968, 6.075, 23.343], [18.394, 8.918, 23.343], [10.926, 2.013, 23.343], [14.373, -0.424, 23.343]]}, "notes_on_the_results": {"warnings": ["The first layer has been pulled out of shape. For 2 of its 12 Ti and 1 of its 12 N, the nearest atom of the film's other layers is 2.95 to 2.98 Å away, against 2.11 Å as it was laid. Parting the film just behind that layer wasn't calculated.", "To fit the cell, the film's area is reduced by over 5%. The metal's surface energy is that strained film's. The comparison with measurements used unstrained ones, so it doesn't test this one.", "The work to part, the contact angle and any cap on the work of adhesion are the strained film's too. A thick film or a drop would shed the strain, and its values would need a less strained cell."]}, "run_times": ["search of a film's placings with PET-MAD (168 atoms): 168 s on 16 vCPUs (AMD EPYC).", "r²SCAN+rVV10 relaxation of a slab, 5 runs (72 to 168 atoms): 82 to 895 s each on 16 vCPUs (AMD EPYC, Intel Xeon).", "r²SCAN+rVV10 relaxation of a metal's crystal and slab, 2 runs (16 atoms): 81 to 117 s each on 16 vCPUs (Intel Xeon)."]}